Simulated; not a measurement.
{"title": "Diffusion of Cd through TiN, by Ti vacancies", "series": ["Cd in conducting nitrides, on a metal's site", "Guests in TiN, on the Ti site"], "method": "Plane-wave PAW DFT in our DFT code, in a neutral periodic cell of the ideal crystal, of fixed size, at 0 K, with no zero-point energy or spin–orbit coupling. The learned potential PET-OMat-S 1.0 proposed starting structures, and gives none of the values. r²SCAN relaxed them with quicker settings: a 2×2×2 k-mesh, a smearing of 0.2 eV, coarser grids, larger cores for a host's late metals, and plane waves that fade out around 390 eV. r²SCAN's energies are single points at those structures, on a 6×6×6 mesh (interpolated from a coarser one) with that cutoff at 510 eV and a search for lower electronic and magnetic states, and are extrapolated from a smearing of 0.1 eV to none. PBEsol, RPBE and optB86b-vdW gave single points on the coarse mesh, with spin only where r²SCAN has moments and with those structures stretched to each one's own lattice, and take r²SCAN's correction for the mesh.", "search": "The potential found 3 forms and tried 29 paths between them. r²SCAN then made 4 relaxations, screened the saddles that could matter by single points, and made 5 climbing-image elastic bands, from bent starts. No saddle's vibrations were calculated. The search allows one vacancy, within 5.4 Å of the guest, and at most one host atom on a wrong site, so it leaves out clusters of vacancies. This is diffusion through the perfect lattice, while in a real film grain boundaries are often much faster.", "definitions": "The migration barrier is the highest saddle of the lowest path found on which the guest can travel without end, over the defect's lowest form. The pair has to travel as a whole, so the vacancy must also get round the guest, or leave it and come back. A binding energy is positive where the two attract. The activation energies are the highest saddle over the lone guest on its site, with and without the cost of making the vacancy, and hold at low temperature while few guests are paired. But where a vacancy costs less than the binding energy, most guests on these sites are paired in equilibrium, so the one with equilibrium vacancies counts from the pair, and equals the migration barrier. Clusters aren't allowed for. A guest that prefers another sort of site has to pay that difference too. A removed host atom goes to a reservoir at either of two limits. Each is where the host meets that pure element (hexagonal close-packed Ti; N₂ gas) or, if that comes first, where the other element's vacancies cost nothing. Each method has its own limits, which are named as in r²SCAN. These are outer bounds, which ignore antisites, the host's other compounds and any that the guest would form. A relaxation volume is by how much the defect would swell a free crystal, and directions are on the conventional cell's three axes.", "known_errors": "Against measurements, the main method's activation energies with equilibrium vacancies, taken at a pure element's chemical potential or midway between the two and not at these records' narrower limits, were 51% off on average (2.25 eV, and at worst 101% too high, for Mo in MoSi₂) for 10 cases in TiC, ZrC, NbC, NiAl, MoSi₂, TiSi₂, CoSi₂ and TiN, and 9 were too high. That misses our mark for the values. The other functionals erred alike. The cell's size and the search's limits explain a part. The rest, which wasn't tested, is probably that real samples are off stoichiometry, and diffuse by clusters of defects or along boundaries. So diffusion in a real film may be many decades faster. The barrier wasn't checked apart from the other terms. In tests, a final mesh 1.6 times as dense moved 9 barriers by 0.01 eV on average (0.4% of their size, and 0.03 eV at most), and 21 vacancies' formation energies by 0.03 eV on average (1.4% of their size, and 0.13 eV at most). Cells of twice the size moved 14 barriers by 0.09 eV on average (3.0% of their size, and 0.39 eV at most), and 12 vacancies' formation energies by 0.07 eV on average (2.3% of their size, and 0.29 eV at most). VASP in our DFT code's place moved 7 barriers by 0.01 eV on average (0.3% of their size, and 0.02 eV at most), and 4 vacancies' formation energies by 0.01 eV on average (0.3% of their size, and 0.02 eV at most). The search can miss a lower path or form. Of 53 routes that a test searched again, twice as hard and with other potentials, 4 ended with a saddle or a resting form over 0.1 eV lower, and 2 with one that much higher, by up to 23% of the barrier. Binding energies are less sure in proportion. The denser mesh moved 7 of them by 0.03 eV on average (9% of their size, and 0.06 eV at most), and the larger cells moved 10 by 0.04 eV (10%, and 0.14 eV at most).", "host": {"name": "TiN", "structure": "rock salt", "space_group": "Fm-3m (225)", "r²SCAN lattice constants, Å": [4.232, 4.232, 4.232], "r²SCAN bulk modulus, GPa": 296, "supercell": "128 sites, at least 11.97 Å from their images", "formation energy, eV per atom": {"r²SCAN": -1.95, "PBEsol": -1.93, "RPBE": -1.52, "optB86b-vdW": -1.94}, "r²SCAN mean Bader charges, e": {"Ti": 1.83, "N": -1.83}, "r²SCAN chemical potentials, in eV from the pure elements'": {"Ti-rich (where N vacancies cost nothing)": {"Ti": -0.89, "N": -3.01}, "N-rich (where Ti vacancies cost nothing)": {"Ti": -3.11, "N": -0.8}}}, "values": {"migration barrier, eV": {"r²SCAN": 3.55, "PBEsol": 3.67, "RPBE": 3.2, "optB86b-vdW": 3.56}, "vacancy's formation energy, eV": {"against pure Ti": {"r²SCAN": 3.11, "PBEsol": 3.63, "RPBE": 2.75, "optB86b-vdW": 3.46}, "Ti-rich (where N vacancies cost nothing)": {"r²SCAN": 2.22, "PBEsol": 2.54, "RPBE": 1.76, "optB86b-vdW": 2.52}, "N-rich (where Ti vacancies cost nothing)": {"r²SCAN": 0.0, "PBEsol": 0.0, "RPBE": 0.0, "optB86b-vdW": 0.0}}, "activation energy with equilibrium vacancies, eV": {"Ti-rich (where N vacancies cost nothing)": {"r²SCAN": 5.73, "PBEsol": 6.17, "RPBE": 4.93, "optB86b-vdW": 6.04}, "N-rich (where Ti vacancies cost nothing)": {"r²SCAN": 3.55, "PBEsol": 3.67, "RPBE": 3.2, "optB86b-vdW": 3.56}}, "binding energy of the lowest pair, eV": {"r²SCAN": 0.03, "PBEsol": 0.03, "RPBE": 0.04, "optB86b-vdW": 0.03}, "activation energy at a fixed concentration of vacancies, eV": {"r²SCAN": 3.52, "PBEsol": 3.64, "RPBE": 3.16, "optB86b-vdW": 3.52}, "r²SCAN binding energy of a pair 5.18 Å apart, eV": 0.03, "the path's highest hop that moves the guest": {"in which": "the guest moves 2.61 Å", "its top over the lowest pair, eV": {"r²SCAN": 1.28, "PBEsol": 1.21, "RPBE": 1.06, "optB86b-vdW": 1.19}}, "directions": "That barrier is for travel in all three dimensions.", "agreement": "r²SCAN, PBEsol, RPBE and optB86b-vdW put the migration barrier from 3.20 to 3.67 eV, a spread of 13% of r²SCAN's value."}, "rates": {"about": "Each is log₁₀ of a rate in s⁻¹, as ν exp(−E/kT) with that functional's energy. ν is 6.7 THz, the frequency in a sine-shaped well of the limiting hop's r²SCAN height, length and mass. That leaves out the entropy and the number of equivalent hops, which can add two or more decades, and an error of 0.1 eV is 0.75 decades at 400 °C.", "one pair's passages over the highest saddle": {"100 °C": {"r²SCAN": -35.1, "PBEsol": -36.7, "RPBE": -30.4, "optB86b-vdW": -35.2}, "400 °C": {"r²SCAN": -13.8, "PBEsol": -14.6, "RPBE": -11.1, "optB86b-vdW": -13.8}, "800 °C": {"r²SCAN": -3.8, "PBEsol": -4.4, "RPBE": -2.2, "optB86b-vdW": -3.9}}}, "the lowest form, in r²SCAN": {"form": "The guest is on a site of Ti, 0.01 Å from its centre. Empty site: Ti (5.2 Å from the guest).", "guest's nearest atoms' distances, Å": {"N": [2.24, 2.24, 2.24, 2.25, 2.25, 2.25]}, "guest's Bader charge, e": 1.11, "guest's Bader volume, Å³": 11.4, "guest's moment, μB": 0.0, "relaxation volume, Å³": 3.9, "atoms around the guest (x y z from it, Å)": "N 0.00 0.00 2.24; N 0.00 2.24 -0.01; N 2.24 0.00 -0.01; N -2.25 0.00 -0.02; N 0.00 -2.25 -0.02; N -0.01 -0.01 -2.25; Ti 2.13 2.13 -0.06; Ti -2.14 0.00 2.14; Ti 0.00 -2.13 2.14; Ti 2.13 -2.14 -0.01; Ti -2.14 2.13 -0.01; Ti 2.13 0.00 -2.14; Ti 0.00 2.13 -2.14; Ti -2.14 -2.14 -0.01; Ti -2.14 0.00 -2.15; Ti 0.00 -2.14 -2.15; Ti 0.05 2.12 2.19; Ti 2.13 0.05 2.19"}, "the highest saddle, in r²SCAN": {"on a hop in which": "an atom of Ti moves 2.82 Å", "that atom's nearest atoms' distances, Å": {"N": [1.86, 1.86, 2.02, 2.15]}, "guest's nearest atoms' distances, Å": {"N": [2.18, 2.21, 2.24, 2.26, 2.31, 2.36]}, "guest's Bader charge, e": 1.11, "guest's Bader volume, Å³": 11.8, "guest's moment, μB": 0.0, "relaxation volume, Å³": 10.6, "atoms around the guest (x y z from it, Å)": "N 2.16 0.01 -0.28; N -0.05 0.08 2.21; N -0.10 -2.24 -0.16; N -0.12 2.25 -0.19; N -2.31 0.01 -0.15; N -0.11 0.00 -2.36; Ti 2.05 -2.11 -0.12; Ti -0.05 -2.16 1.99; Ti -0.23 2.30 1.85; Ti -2.20 0.00 1.99; Ti 2.07 2.12 -0.23; Ti 2.02 0.01 -2.31; Ti -2.23 -2.13 -0.15; Ti -0.11 2.13 -2.28; Ti -2.26 2.13 -0.18; Ti -0.09 -2.13 -2.28; Ti -2.22 0.00 -2.27"}, "path": {"about": "Energies here are r²SCAN's with the quicker settings, over form A, which is the lowest with the final ones. These hops can be repeated without end, and each round advances the guest by 1.5 Å along [1 -1 0] on average.", "forms": {"A": {"energy, eV": 0.0, "form": "The guest is on a site of Ti, 0.01 Å from its centre. Empty site: Ti (5.2 Å from the guest)."}, "B": {"energy, eV": 0.01, "form": "The guest is on a site of Ti, 0.19 Å from its centre. Empty site: Ti (2.8 Å from the guest)."}}, "hops": [{"from": "A", "to": "B", "in which": "an atom of Ti moves 2.82 Å", "top, eV": 3.56}, {"from": "B", "to": "B", "in which": "the guest moves 2.61 Å", "top, eV": 1.3}, {"from": "B", "to": "A", "in which": "an atom of Ti moves 2.82 Å", "top, eV": 3.56}]}, "run_times": ["r²SCAN relaxation of the perfect supercell, in our DFT code (128 atoms): 56 s on 16 vCPUs (AMD EPYC).", "r²SCAN single points at the full cutoff, on the fine mesh with a search for lower electronic states, and on the coarse mesh, in our DFT code, 2 runs (127 to 128 atoms): 344 to 407 s each on 32 vCPUs (AMD EPYC).", "single points in PBEsol, RPBE, optB86b-vdW, in our DFT code, 2 runs (127 to 128 atoms): 116 to 128 s each on 8 vCPUs (AMD EPYC).", "relaxations of a reference crystal or molecule in each functional, in our DFT code, 8 runs (2 atoms): 6 to 19 s each on 8 vCPUs (AMD EPYC).", "a search for forms and paths with the learned potential PET-OMat-S 1.0, which only proposes structures (127 atoms): 547 s on 8 vCPUs (AMD EPYC).", "a stretch of the search for the lowest path, which is many r²SCAN relaxations and elastic bands, in our DFT code (127 atoms): 77 s on one H100.", "r²SCAN single points at the full cutoff, on the fine mesh with a search for lower electronic states, and on the coarse mesh, in our DFT code, 4 runs (127 to 128 atoms): 34 to 39 s each on one H100.", "single points in PBEsol, RPBE, optB86b-vdW, in our DFT code, 2 runs (127 to 128 atoms): 10 to 32 s each on one H100.", "a search for single sites' forms with the learned potential PET-OMat-S 1.0, which only proposes structures, 2 runs (127 to 128 atoms): 73 to 436 s each on 4 vCPUs (AMD EPYC).", "r²SCAN relaxations of one site, in our DFT code, 2 runs (127 to 128 atoms): 64 to 103 s each on 8 vCPUs (AMD EPYC, AMD EPYC 9755)."]}